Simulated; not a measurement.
{"formula": "SrMnRuGe2", "space_group": "I-4m2", "property": "orbital make-up of the electronic states", "method": {"name": "r²SCAN, with Löwdin's projections of the states", "program": "our DFT code", "known_error": "In our tests on 61 crystals, our DFT code and VASP agreed within 0.05 eV on a centre and 1 point on a share nine times in ten, but another choice of orbitals often changes a share by 10 to 60% of itself, and typically moves a centre by 0.1 eV, or by 0.3 for an early metal's d and 0.7 for a metal's p."}, "notes": ["Our DFT code projects the states on free atoms' orbitals, made orthogonal by Löwdin's method, and our own script averages over energy, so counts and shares are approximate.", "A shell's centre is the mean energy of the middle 80% of its filled states, over all its element's atoms, and its marks are the means around their 10% and 90% points. Its count includes its share of the bonds, so a formally empty shell has one too.", "Energies are from the Fermi level, and states are counted down to −12 eV, or −17 for Ge 4s and Ge 4p. A shell may have gaps between its marks, so its centre is a mean and needn't be a level. Weight in a distant band can pull a mark far out, and the centre too.", "Densities of states are of both spins, and are converged to about 5%, except beside narrow peaks and in dips. Those at the Fermi level are averaged over about 0.1 eV, so beside a steep edge they take in its tail.", "The rest of the states lies in shells that aren't named, such as most elements' outer s, or in no orbital, as between the atoms. Most metals' empty p shells aren't projected on, so their neighbours' counts and shares take in part of that weight.", "The empty d shell of Sr is projected on for the shares, and not for the counts.", "The d shell of Sr is wide enough to take in part of the neighbours' states, so its weight at the Fermi level can be too high.", "The remaining notes are on the crystal's structure and ground state.", "r²SCAN can give a metal moments that are too large, or that the real one lacks, and can choose the wrong order."], "structure": {"cell": {"a": 4.131, "c": 11.3}, "sites": [["Sr", "2a", 0, 0, 0], ["Mn", "2c", 0, 0.5, 0.25], ["Ru", "2d", 0, 0.5, 0.75], ["Ge", "4e", 0, 0, 0.3713]], "relaxed_in": "r²SCAN", "starting_structure": "a calculated one from the Alexandria database"}, "values": {"filled_shells": {"Mn 3d": {"electrons_per_atom": 5.6, "centre_eV": -2.86, "lower_mark_eV": -4.2, "upper_mark_eV": -1.0}, "Ru 4d": {"electrons_per_atom": 7.5, "centre_eV": -2.21, "lower_mark_eV": -4.3, "upper_mark_eV": -0.6}, "Ge 4s": {"electrons_per_atom": 1.5, "centre_eV": -8.85, "lower_mark_eV": -9.9, "upper_mark_eV": -4.6}, "Ge 4p": {"electrons_per_atom": 3.2, "centre_eV": -2.87, "lower_mark_eV": -4.8, "upper_mark_eV": -0.9}}, "states_at_the_fermi_level_per_eV_per_atom": 0.39, "mean_states_per_eV_per_atom_in_ranges_from_the_fermi_level": {"−1.5 to 0 eV": 0.69, "−0.3 to 0 eV": 0.44, "0 to 0.3 eV": 0.36, "0 to 1.5 eV": 0.55}, "shares_at_the_fermi_level_percent": {"Ru 4d": 35, "Mn 3d": 26, "Ge 4p": 19, "Sr 4d": 11, "Ge 4s": 3, "the rest": 6}, "states_at_the_fermi_level_per_eV_per_atom_of_its_element": {"Sr 4d": 0.21, "Mn 3d": 0.52, "Ru 4d": 0.68, "Ge 4s": 0.03, "Ge 4p": 0.19}}, "ground_state": {"method": "r²SCAN", "program": "our DFT code", "energy_above_hull_meV_per_atom": 33, "magnetic_order": "ferromagnetic"}, "notes_on_the_results": {"notes": ["Within 1.5 eV of the Fermi level the density of states, per eV and atom and averaged over about 0.1 eV, is highest (1.09) at −1.15 eV. Within 1.5 eV of the Fermi level it is lowest (0.35) at +0.25 eV."]}, "run_times": {"this_property": ["Our DFT code, r²SCAN single point with density of states, 2 runs (5 atoms, 9×9×9 k-mesh, 17×17×17 k-mesh for the density of states, spin-polarised): 40 to 44 s each on 16 vCPUs (AMD EPYC).", "Of these, the runs added for the analysis of the shells (methods run: r²SCAN) used 12 vCPU-minutes.", "Of these, the runs added for the analysis of the Fermi level (methods run: r²SCAN) used 11 vCPU-minutes.", "A calculation may also rest on runs that weren't added for it."]}}